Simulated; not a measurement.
{"formula": "ScPa3N6", "space_group": "Cmc2_1", "property": "orbital make-up of the electronic states", "method": {"name": "r²SCAN, with Löwdin's projections of the states", "program": "our DFT code", "known_error": "In our tests on 61 crystals, our DFT code and VASP agreed within 0.05 eV on a centre and 1 point on a share nine times in ten, but another choice of orbitals often changes a share by 10 to 60% of itself, and typically moves a centre by 0.1 eV, or by 0.3 for an early metal's d and 0.7 for a metal's p."}, "notes": ["Our DFT code projects the states on free atoms' orbitals, made orthogonal by Löwdin's method, and our own script averages over energy, so counts and shares are approximate.", "A shell's centre is the mean energy of the middle 80% of its filled states, over all its element's atoms, and its marks are the means around their 10% and 90% points. Its count includes its share of the bonds, so a formally empty shell has one too.", "What a shell has below the lowest energy that is counted, as in the 2s bands of N, O and F, is left out, so its count can be short.", "Energies are from the valence-band top, and states are counted down to −12 eV. A shell may have gaps between its marks, so its centre is a mean and needn't be a level. Weight in a distant band can pull a mark far out, and the centre too.", "In reality the 5f states of Pa are much changed by spin–orbit coupling and by correlation, which are left out, so their figures are only a rough guide.", "The shares of the highest filled and the lowest empty state are means over any states that are degenerate with them. Those within 0.3 eV can differ, since a flatter band nearby can outweigh that state.", "The rest of the states lies in shells that aren't named, such as most elements' outer s, or in no orbital, as between the atoms. Most metals' empty p shells aren't projected on, so their neighbours' counts and shares take in part of that weight.", "The d shells of Sc and Pa are wide enough to take in part of the neighbours' states, so their weight in the filled states can be too high.", "The remaining notes are on the crystal's structure and ground state.", "Few compounds of Pa have been made, so a missing competing phase is likelier than usual.", "The gap in r²SCAN is typically 20 to 30% too narrow, by our tests."], "structure": {"cell": {"a": 9.066, "b": 11.156, "c": 5.629}, "sites": [["Sc", "4a", 0, 0.1623, 0], ["Pa", "4a", 0, 0.3928, 0.4292], ["Pa", "8b", 0.1988, 0.1149, 0.4802], ["N", "4a", 0, 0.0244, 0.2861], ["N", "4a", 0, 0.2221, 0.6393], ["N", "8b", 0.1562, 0.2598, 0.1974], ["N", "8b", 0.1587, 0.4866, 0.7036]], "relaxed_in": "r²SCAN", "starting_structure": "a calculated one from the Alexandria database"}, "values": {"filled_shells": {"Sc 3d": {"electrons_per_atom": 1.4, "centre_eV": -2.26, "lower_mark_eV": -5.4, "upper_mark_eV": -0.9}, "Pa 6d": {"electrons_per_atom": 1.9, "centre_eV": -3.08, "lower_mark_eV": -6.4, "upper_mark_eV": -1.5}, "Pa 5f": {"electrons_per_atom": 1.5, "centre_eV": -1.59, "lower_mark_eV": -3.7, "upper_mark_eV": -0.6}, "N 2p": {"electrons_per_atom": 3.8, "centre_eV": -2.18, "lower_mark_eV": -3.8, "upper_mark_eV": -0.7}}, "shares_within_0.3_eV_of_the_valence_band_top_percent": {"N 2p": 69, "Pa 5f": 21, "Sc 3d": 3, "Pa 6d": 2, "the rest": 4}, "shares_within_0.3_eV_of_the_conduction_band_bottom_percent": {"Pa 5f": 63, "Pa 6d": 16, "Sc 3d": 15, "N 2p": 3, "the rest": 3}, "shares_of_the_highest_filled_state_percent": {"N 2p": 72, "Pa 5f": 19, "Sc 3d": 4, "Pa 6d": 2, "the rest": 3}, "shares_of_the_lowest_empty_state_percent": {"Pa 5f": 48, "Sc 3d": 24, "Pa 6d": 23, "N 2p": 3, "the rest": 1}}, "ground_state": {"method": "r²SCAN", "program": "our DFT code", "energy_above_hull_meV_per_atom": 45, "magnetic_order": "none"}, "run_times": {"this_property": ["Our DFT code, r²SCAN single point with density of states (20 atoms, 80 k-points, 640-point k-mesh for the density of states): 62 s on 16 vCPUs (Intel Xeon)."]}}